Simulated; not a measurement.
{"material": "amorphous Si₅₄N₃₆H₁₀ at 2.268 g/cm³", "family": "covalent amorphous films", "design": {"base": "Si", "second": "H", "second_percent": 10, "third": "N", "third_percent": 36, "fourth": null, "fourth_percent": 0, "packing": 85}, "nominal_atomic_percent": {"H": 10.0, "N": 36.0, "Si": 54.0}, "method": "One cell of this glass, which learned potentials quenched from the melt and DFT then relaxed. One cell's values scatter about the glass's. Springs hindered gas molecules from forming while it was hot, and where there is Si they also hinder any O from bonding to C or H. The density is an input. So fast a quench leaves far more dangling bonds than a real film has, and the composition may really crystallise or unmix. VASP then calculated the cells in r²SCAN+rVV10 at one k-point, without spin. A cell counts as relaxed if no force is over 0.15 eV/Å. A learned potential proposes how the ions follow a strain or a field, and directions in which it slides are pinned. That can leave one cell's modulus a fifth too high. The moduli are Voigt's averages, an upper bound. Neighbours are counted within 0.4 Å of the sum of their covalent radii but not across four-membered rings, and their means are over the atoms other than hydrogen. The mean bond length averages each kind of bond's median, and leaves out bonds to hydrogen. The formation energy is from the elements' crystals and molecules, whose runs had their own cutoff and k-meshes, with no correction. The electrons' responses are plain r²SCAN's. The spectrum is of independent electrons on a finer mesh, with the empty bands raised by HSE06's shift. The index is at 633 nm, from ε∞ in a finite field, with that spectrum's dispersion. A defect's absorption can pull a cell's index below √ε∞.", "check_against_measurements": {"summary": "Against measurements on deposited films, at their measured densities, this method's mean error, and its root-mean-square error in a change, were: Young's modulus 15% high and 31% (9 cases, and 4 with no value); index 31% high and 76% (10 cases, and 7 with no value); dielectric constant κ 4% low and 23% (13 cases, and 1 with no value). Over amorphous materials of all sorts, they were 1% high and 2% for 50 bond lengths, and 1% high and 13% for 53 coordination numbers. The index did no better than predicting no change. No formation energy or thermal conductivity was compared.", "properties": {"Young's modulus": {"bar": "missed, with an error in a change of 31%, against a bar of 22% and 143% for predicting no change", "least_change_taken_as_resolved": "37%"}, "dielectric constant κ": {"bar": "missed, with an error in a change of 23%, against a bar of 15% and 40% for predicting no change", "least_change_taken_as_resolved": "27%"}, "mean bond length": {"bar": "missed, with an error in a change of 2.7% among films, against a bar of 2% and 22% for predicting no change", "least_change_taken_as_resolved": "4%"}, "mean coordination number": {"bar": "missed, with an error in a change of 13% (15% among films), against a bar of 10% and 69% for predicting no change", "least_change_taken_as_resolved": "17%"}}, "failed": {"refractive index": "an error in a change of 76%, against a bar of 3.5% and 18% for predicting no change"}}, "atoms_in_the_cell": {"H": 11, "N": 39, "Si": 59}, "density_g_per_cm3": 2.268, "youngs_modulus_gpa": 137.676, "mean_coordination": 3.5, "mean_bond_length_angstrom": 1.963, "formation_energy_ev_per_atom": -0.496, "pressure_gpa": -6.47, "static_dielectric_constant": 9.859, "refractive_index": 2.901, "bulk_modulus_gpa": 73.731, "shear_modulus_gpa": 57.906, "electronic_dielectric_constant": 6.612, "hse06_gap_between_levels_at_gamma_ev": 1.082, "failures": [], "structure_from_the_learned_potential": {"cubic_cell_side_angstrom": 11.748, "positions_angstrom": {"H": [[1.648, 0.039, 8.486], [3.95, 4.859, 6.288], [9.692, 9.254, 4.816], [3.188, 7.787, 2.803], [7.067, 2.792, 4.445], [7.734, 2.074, 6.555], [6.78, 3.904, 1.763], [4.643, 2.474, 7.859], [1.555, 6.754, 0.913], [1.905, 2.082, 7.347], [2.272, 5.928, 4.407]], "N": [[2.151, 8.877, 11.255], [2.184, 9.651, 4.42], [4.289, 10.929, 2.77], [11.017, 1.246, 7.266], [11.258, 9.538, 0.466], [0.04, 8.326, 3.606], [9.486, 7.437, 11.477], [11.717, 7.672, 10.038], [3.122, 8.487, 2.052], [7.701, 1.999, 0.237], [2.56, 3.834, 11.016], [0.842, 7.964, 6.384], [3.313, 1.44, 0.986], [4.65, 4.964, 9.433], [2.895, 0.174, 5.807], [0.723, 2.242, 0.691], [0.459, 2.162, 9.659], [1.695, 10.95, 1.707], [9.865, 9.772, 9.766], [5.725, 1.64, 2.323], [11.465, 5.767, 8.037], [10.378, 10.856, 2.906], [11.643, 10.821, 5.413], [11.673, 4.784, 10.985], [2.587, 6.894, 4.445], [9.207, 1.212, 9.703], [7.429, 3.771, 9.898], [5.238, 3.131, 11.538], [1.361, 11.645, 11.092], [9.388, 11.594, 0.281], [1.038, 2.135, 4.957], [3.878, 6.478, 11.715], [2.021, 6.345, 9.698], [8.517, 1.179, 2.809], [5.053, 11.618, 7.971], [4.147, 5.808, 6.602], [3.394, 1.463, 9.914], [6.386, 1.267, 9.489], [9.952, 3.588, 8.591]], "Si": [[6.783, 11.51, 8.688], [7.471, 9.22, 1.235], [9.908, 6.336, 5.012], [10.909, 6.89, 2.977], [9.904, 0.614, 3.791], [1.145, 10.152, 0.211], [1.718, 0.758, 0.814], [8.574, 6.964, 10.02], [1.381, 8.109, 4.698], [6.947, 1.303, 3.52], [7.702, 2.076, 10.235], [2.77, 10.033, 2.763], [0.883, 3.291, 10.989], [5.727, 8.194, 8.417], [11.033, 4.215, 7.341], [7.262, 5.235, 7.024], [7.712, 7.089, 5.567], [11.07, 2.746, 1.598], [1.854, 8.982, 7.484], [2.716, 7.626, 0.62], [9.867, 10.292, 1.324], [3.239, 5.392, 10.452], [10.55, 1.977, 8.883], [4.162, 0.88, 2.399], [4.765, 1.353, 8.818], [7.829, 3.346, 5.776], [10.944, 4.996, 0.905], [6.997, 6.97, 1.908], [0.288, 5.992, 9.709], [9.975, 4.002, 5.2], [1.64, 8.099, 9.769], [4.477, 11.171, 6.382], [5.217, 5.854, 8.001], [9.303, 6.631, 1.262], [4.077, 7.071, 5.397], [8.588, 4.681, 8.967], [5.933, 4.45, 10.557], [8.971, 11.229, 10.292], [0.602, 2.34, 6.703], [5.66, 6.45, 0.026], [1.64, 10.648, 5.786], [11.127, 7.192, 6.982], [9.04, 1.36, 1.111], [10.918, 9.759, 4.15], [6.34, 2.689, 1.053], [5.982, 7.601, 3.976], [10.316, 0.073, 6.117], [1.717, 0.85, 9.697], [6.438, 11.344, 4.978], [2.688, 1.473, 4.659], [7.663, 8.793, 7.167], [9.535, 8.471, 8.458], [11.335, 2.484, 3.912], [3.662, 2.491, 11.326], [4.11, 8.902, 6.885], [6.616, 8.239, 10.656], [8.057, 11.049, 6.679], [5.864, 9.979, 3.097], [10.594, 8.625, 10.913]]}}, "structure_relaxed_by_dft": {"cubic_cell_side_angstrom": 11.748, "positions_angstrom": {"H": [[1.647, 0.021, 8.458], [3.939, 4.83, 6.269], [9.708, 9.26, 4.861], [3.156, 7.77, 2.812], [7.022, 2.862, 4.512], [7.8, 2.056, 6.585], [6.781, 3.916, 1.769], [4.649, 2.493, 7.833], [1.526, 6.728, 0.937], [1.905, 2.128, 7.393], [2.295, 5.943, 4.282]], "N": [[2.133, 8.85, 11.243], [2.199, 9.652, 4.415], [4.32, 10.906, 2.746], [11.019, 1.253, 7.283], [11.251, 9.529, 0.471], [0.044, 8.344, 3.614], [9.495, 7.41, 11.47], [11.711, 7.67, 10.019], [3.107, 8.463, 2.051], [7.688, 1.998, 0.25], [2.55, 3.816, 10.999], [0.841, 7.982, 6.381], [3.322, 1.433, 0.961], [4.646, 4.955, 9.425], [2.945, 0.18, 5.84], [0.724, 2.217, 0.687], [0.442, 2.147, 9.672], [1.706, 10.931, 1.696], [9.877, 9.772, 9.762], [5.706, 1.648, 2.342], [11.456, 5.769, 8.013], [10.34, 10.843, 2.911], [11.67, 10.847, 5.405], [11.653, 4.778, 10.982], [2.594, 6.901, 4.453], [9.193, 1.22, 9.715], [7.433, 3.796, 9.934], [5.232, 3.133, 11.544], [1.361, 11.635, 11.085], [9.34, 11.569, 0.282], [1.018, 2.138, 5.002], [3.849, 6.455, 11.706], [2.001, 6.333, 9.691], [8.497, 1.17, 2.815], [5.088, 11.638, 7.968], [4.163, 5.78, 6.583], [3.391, 1.455, 9.901], [6.383, 1.289, 9.489], [9.937, 3.595, 8.588]], "Si": [[6.799, 11.561, 8.647], [7.467, 9.197, 1.22], [9.919, 6.321, 4.986], [10.929, 6.92, 2.934], [9.89, 0.604, 3.793], [1.147, 10.146, 0.208], [1.742, 0.746, 0.813], [8.607, 6.963, 9.989], [1.391, 8.121, 4.699], [6.917, 1.232, 3.485], [7.688, 2.091, 10.251], [2.8, 10.03, 2.76], [0.875, 3.275, 10.993], [5.751, 8.183, 8.379], [11.023, 4.209, 7.336], [7.275, 5.217, 7.022], [7.743, 7.077, 5.567], [11.087, 2.724, 1.617], [1.841, 9.015, 7.466], [2.687, 7.6, 0.624], [9.851, 10.269, 1.325], [3.215, 5.37, 10.439], [10.547, 1.979, 8.894], [4.047, 0.953, 2.533], [4.759, 1.379, 8.806], [7.842, 3.318, 5.784], [10.891, 4.977, 0.884], [6.961, 6.948, 1.885], [0.267, 5.986, 9.694], [9.977, 3.997, 5.185], [1.637, 8.09, 9.749], [4.466, 11.178, 6.392], [5.217, 5.828, 7.987], [9.267, 6.652, 1.279], [4.086, 7.057, 5.396], [8.587, 4.686, 8.974], [5.915, 4.447, 10.567], [8.951, 11.227, 10.276], [0.615, 2.354, 6.705], [5.625, 6.448, 0.031], [1.687, 10.707, 5.742], [11.129, 7.205, 6.968], [9.038, 1.357, 1.106], [10.925, 9.777, 4.165], [6.323, 2.684, 1.073], [6.002, 7.596, 3.971], [10.339, 0.081, 6.132], [1.713, 0.832, 9.681], [6.434, 11.336, 4.986], [2.933, 1.781, 4.884], [7.693, 8.792, 7.151], [9.558, 8.487, 8.45], [11.37, 2.449, 3.955], [3.661, 2.467, 11.33], [4.109, 8.9, 6.878], [6.622, 8.197, 10.635], [8.067, 11.052, 6.676], [5.844, 9.984, 3.07], [10.596, 8.615, 10.912]]}}, "run_times": ["melt and quenches on learned NEPs in LAMMPS, and an anneal on PET-MAD-S 1.6, 6 runs (105 to 109 atoms): 4,691 to 6,679 s each on 4 vCPUs (AMD EPYC).", "r²SCAN+rVV10 relaxation in VASP, 6 runs (105 to 109 atoms): 409 to 1,550 s each on 16 vCPUs (AMD EPYC, Intel Xeon).", "r²SCAN response to a field in VASP, 4 runs (108 to 109 atoms): 1,002 to 2,530 s each on 16 vCPUs (AMD EPYC, Intel Xeon).", "r²SCAN response to a field in VASP (again, by damped steps, as the Born charges had missed their sum rule), 3 runs (108 to 109 atoms): 2,239 to 5,019 s each on 16 vCPUs (AMD EPYC, Intel Xeon).", "r²SCAN+rVV10 force constants in VASP, 4 runs (108 to 109 atoms): 698 to 1,229 s each on 16 vCPUs (AMD EPYC, Intel Xeon).", "r²SCAN+rVV10 elastic constants in VASP, 6 runs (105 to 109 atoms): 845 to 1,947 s each on 16 vCPUs (AMD EPYC, Intel Xeon).", "HSE06 levels in VASP, 4 runs (108 to 109 atoms): 115 to 173 s each on 16 vCPUs (AMD EPYC, Intel Xeon).", "r²SCAN optical spectrum in VASP, 4 runs (108 to 109 atoms): 595 to 924 s each on 16 vCPUs (AMD EPYC, Intel Xeon)."]}